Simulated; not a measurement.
{"formula": "La2Ag5Ga3", "space_group": "Ibam", "property": "Bader charges", "method": {"name": "r²SCAN, with Bader's analysis of the density", "program": "our DFT code", "known_error": "In our tests on over 100 crystals, our DFT code's and VASP's mean charges of an element differed by 0.01 e in the median, and by about 0.3 e at most, in perchlorates, where our DFT code's match a calculation with all the electrons."}, "notes": ["Sites are numbered by element in the order of the structure's list, and are given only where an element's atoms differ by 0.05 e or more.", "A Bader charge is not an oxidation state: in a salt it's usually smaller, and in an alloy it also counts how the atoms share the space.", "Our own script averages the atoms' charges, and gives any maximum of the density on a bond between two like atoms of a non-metal or metalloid to those atoms.", "Electrons between the atoms, as in an electride, count as an atom's unless the density has a maximum there."], "values": {"mean_charges_e": {"La": 1.59, "Ag": -0.56, "Ga": -0.12}, "charges_of_unlike_sites_e": {"Ag1": -0.55, "Ag2": -0.44, "Ag3": -0.7, "Ga1": 0.0, "Ga2": -0.18}, "mean_basin_volumes_Å3": {"La": 23.7, "Ag": 22.2, "Ga": 19.0}}, "structure": {"cell": {"a": 11.081, "b": 12.413, "c": 6.259}, "sites": [["La", "8j", 0.245, 0.1265, 0], ["Ag", "4a", 0, 0, 0.25], ["Ag", "8g", 0, 0.2494, 0.25], ["Ag", "8j", 0.1399, 0.3862, 0], ["Ga", "4b", 0.5, 0, 0.25], ["Ga", "8j", 0.1306, 0.8741, 0]], "relaxed_in": "r²SCAN", "starting_structure": "a calculated one from the Alexandria database"}, "ground_state": {"method": "r²SCAN", "program": "our DFT code", "energy_above_hull_meV_per_atom": 84, "magnetic_order": "none"}, "run_times": {"this_property": ["Our DFT code, r²SCAN single point with Bader charges (20 atoms, 256 k-points): 61 s on 16 vCPUs (Intel Xeon)."]}}